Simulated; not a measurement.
{"formula": "SbOF3", "space_group": "P-1", "property": "orbital make-up of the electronic states", "method": {"name": "r²SCAN+rVV10, with Löwdin's projections of the states", "program": "our DFT code", "known_error": "In our tests on 61 crystals, our DFT code and VASP agreed within 0.05 eV on a centre and 1 point on a share nine times in ten, but another choice of orbitals often changes a share by 10 to 60% of itself, and typically moves a centre by 0.1 eV, or by 0.3 for an early metal's d and 0.7 for a metal's p."}, "notes": ["Our DFT code projects the states on free atoms' orbitals, made orthogonal by Löwdin's method, and our own script averages over energy, so counts and shares are approximate.", "A shell's centre is the mean energy of the middle 80% of its filled states, over all its element's atoms, and its marks are the means around their 10% and 90% points. Its count includes its share of the bonds, so a formally empty shell has one too.", "What a shell has below the lowest energy that is counted, as in the 2s bands of N, O and F, is left out, so its count can be short.", "Energies are from the valence-band top, and states are counted down to −12 eV, or −17 for Sb 5s. A shell may have gaps between its marks, so its centre is a mean and needn't be a level. Weight in a distant band can pull a mark far out, and the centre too.", "The shares of the highest filled and the lowest empty state are means over any states that are degenerate with them. Those within 0.3 eV can differ, since a flatter band nearby can outweigh that state.", "The rest of the states lies in shells that aren't named, such as most elements' outer s, or in no orbital, as between the atoms.", "These states are calculated without spin–orbit coupling, which would split Sb 5p.", "The remaining notes are on the crystal's structure and ground state.", "The gap of a halide in r²SCAN+rVV10 is typically 25 to 35% too narrow, by our tests."], "caution": "The crystal's structure or ground state is in some doubt; see the notes after the results.", "values": {"filled_shells": {"Sb 5s": {"electrons_per_atom": 0.6, "centre_eV": -7.79, "lower_mark_eV": -8.9, "upper_mark_eV": -5.5}, "Sb 5p": {"electrons_per_atom": 0.9, "centre_eV": -4.35, "lower_mark_eV": -6.1, "upper_mark_eV": -2.0}, "O 2p": {"electrons_per_atom": 5.0, "centre_eV": -1.45, "lower_mark_eV": -5.6, "upper_mark_eV": -0.1}, "F 2p": {"electrons_per_atom": 5.5, "centre_eV": -2.56, "lower_mark_eV": -5.3, "upper_mark_eV": -1.2}}, "shares_within_0.3_eV_of_the_valence_band_top_percent": {"O 2p": 83, "F 2p": 14, "Sb 5p": 1, "the rest": 2}, "shares_within_0.3_eV_of_the_conduction_band_bottom_percent": {"Sb 5s": 52, "F 2p": 25, "O 2p": 10, "Sb 5p": 2, "the rest": 11}, "shares_of_the_highest_filled_state_percent": {"O 2p": 82, "F 2p": 15, "Sb 5p": 1, "the rest": 1}, "shares_of_the_lowest_empty_state_percent": {"Sb 5s": 53, "F 2p": 25, "O 2p": 10, "Sb 5p": 1, "the rest": 11}}, "structure": {"cell": {"a": 5.428, "b": 7.787, "c": 8.277, "alpha": 95.45, "beta": 115.01, "gamma": 100.42}, "sites": [["Sb", "2i", 0.0284, 0.0281, 0.2103], ["Sb", "2i", 0.0877, 0.3159, 0.5736], ["O", "2i", -0.1288, 0.1097, 0.6031], ["O", "2i", -0.0315, 0.2312, 0.3215], ["F", "2i", -0.0641, 0.1413, -0.0159], ["F", "2i", 0.2336, 0.559, 0.5191], ["F", "2i", 0.184, 0.4475, 0.8003], ["F", "2i", 0.3437, 0.1038, 0.9062], ["F", "2i", 0.4011, 0.1292, 0.2699], ["F", "2i", 0.4458, 0.2766, 0.6463]], "relaxed_in": "r²SCAN+rVV10", "starting_structure": "a calculated one from the Materials Project"}, "ground_state": {"method": "r²SCAN+rVV10", "program": "our DFT code", "energy_above_hull_meV_per_atom": 33, "magnetic_order": "none"}, "notes_on_the_results": {"notes": ["The remaining notes are on the crystal's structure and ground state.", "The crystal's relaxation moved far from the starting structure.", "Another structure of this formula, one built by analogy with a form of IOF₃, in space group P2_12_12_1, whose strongest bonds, judged by their lengths, form a three-dimensional network, lies 27 meV per atom below the crystal."]}, "run_times": {"this_property": ["Our DFT code, r²SCAN+rVV10 single point with density of states (20 atoms, 80 k-points, 704-point k-mesh for the density of states): 73 s on 16 vCPUs (AMD EPYC)."]}}